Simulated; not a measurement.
{"formula": "Cr7C3", "space_group": "Pnma", "property": "relaxed structure and ground state", "method": {"name": "rVV10", "program": "VASP 6.6.1", "in_general": "The crystal is relaxed with density functional theory in VASP, a plane-wave PAW code, using rVV10, a nonlocal van der Waals functional, with spin. DFT starts from a learned potential's guess (PET-MAD or PET-OMat) where that lies near the starting structure, and from the starting structure too where the guess goes far. A few collinear magnetic orders are tried wherever a moment survives, and the relaxation keeps the starting symmetry unless such an order lowers it. All this is at 0 K, for perfectly ordered crystals, without zero-point energy, spin–orbit coupling or a Hubbard U. VASP gives the energies, forces and stresses, and our own optimiser moves the atoms and the cell, with the stress corrected for the finite cutoff."}, "values": {"volume_Å3_per_atom": 9.54, "density_g_per_cm3": 6.97, "formation_energy_eV_per_atom": -0.037, "band_gap_eV": 0.0, "magnetic_order": "none"}, "structure": {"cell": {"a": 4.528, "b": 6.942, "c": 12.134}, "sites": [["Cr", "4c", 0.058, 0.25, 0.1266], ["Cr", "4c", 0.2314, 0.25, 0.706], ["Cr", "4c", 0.2489, 0.25, 0.9176], ["Cr", "8d", 0.0648, 0.0659, 0.3126], ["Cr", "8d", 0.2483, 0.067, 0.5241], ["C", "4c", 0.4651, 0.25, 0.0616], ["C", "8d", 0.0268, 0.0347, 0.8414]], "relaxed_in": "rVV10", "starting_structure": "a measured one from the Crystallography Open Database", "before_relaxation": {"space_group": "Pnma", "cell": {"a": 4.526, "b": 7.01, "c": 12.142}, "sites": [["Cr", "4c", 0.057, 0.25, 0.126], ["Cr", "4c", 0.25, 0.25, 0.706], ["Cr", "4c", 0.261, 0.25, 0.916], ["Cr", "8d", 0.056, 0.064, 0.311], ["Cr", "8d", 0.25, 0.065, 0.521], ["C", "4c", 0.459, 0.25, 0.062], ["C", "8d", 0.028, 0.029, 0.842]]}}, "measured": ["Measured at an unlisted temperature: a = 4.526 Å, b = 7.010 Å and c = 12.142 Å (Annales de Chimie (Paris) 5, 461, 1970; COD 1009019). The relaxed volume is 1.0% smaller. In the measured cell, the relaxed fractional coordinates put every atom within 0.09 Å of its measured place."], "notes_on_the_results": {"notes": ["Relaxed Cr₇C₃: space group Pnma, 40 atoms in the primitive cell, 9.54 Å³ per atom, 6.97 g/cm³", "Neighbours: Cr1 and Cr4 have 3 C at 2.01 to 2.05 Å and 11 Cr at 2.56 to 2.73 Å. Cr2 has 4 C (2 at 2.09 and 2 at 2.41 Å, the nearest two 91° apart) and 11 Cr at 2.50 to 2.78 Å. Cr3 has 3 C (1 at 2.00 and 2 at 2.02 Å) and 12 Cr at 2.55 to 2.78 Å. Cr5 has 4 C (2 at 2.07 to 2.08 and 2 at 2.45 to 2.54 Å, the nearest two 146° apart) and 11 Cr at 2.50 to 2.70 Å. C1 and C2 have 8 Cr (6 at 2.00 to 2.09 and 2 at 2.41 to 2.54 Å).", "Formation energy: −0.037 eV per atom, from antiferromagnetic bcc Cr (space group Im-3m) and graphite (space group P6_3/mmc).", "Magnetism: no moments. No lower state came from starting with parallel or opposed spins.", "Band gap (rVV10): none, so it is a metal. The density of states at the Fermi level, averaged over about 0.1 eV, is 0.84 per eV per atom."]}, "run_times": {"this_calculation": ["The learned potential PET-OMat, first guess at the structure, which DFT may not use (40 atoms): 16 s on 4 vCPUs (AMD EPYC).", "VASP, rVV10 single point, 18 runs: from 5.7 min (40 atoms, 12 k-points, spin-polarised, light settings) to 2.2 h (80 atoms, 40 k-points, spin-polarised, light settings) on 32 vCPUs, summing to 7.3 h.", "The learned potential PET-OMat, finite-difference Hessian to precondition DFT's relaxation (40 atoms): 9 s on 4 vCPUs (Intel Xeon).", "VASP, rVV10 relaxation (40 atoms, 60 k-points, 6 steps): 61 min on 32 vCPUs (AMD EPYC).", "VASP, rVV10 single point with band energies (40 atoms, 120 k-points, bands at 84 k-points): 43 min on 32 vCPUs (AMD EPYC).", "Together these used 289 vCPU-hours."]}}